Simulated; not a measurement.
{"step": "CH3CH2I* → CH2CH2I* + H*", "covered_by": "(Cp)*, 4 in the cell, or 2.3 a nm²", "abbreviations": {"Cp": "cyclopentadienyl, C5H5"}, "face": "Mo(110)", "about": "Part of a network of reactions for the thermal atomic layer deposition of Mo on itself. The slab was cut from the crystal at rev-vdW-DF2's lattice (a = 3.149 Å), and is 6.7 Å thick, with its lowest 50% of atoms held. In rev-vdW-DF2's tests of this slab with Cl, CO and an adatom, a finer k-mesh than the energies' moved an energy of adsorption by up to 0.03 eV (1.5%), a wider cell (where the site was the same) by 0.02 eV (0.8%), and more held layers by 0.02 eV (0.9%), where the percentages are of those energies' mean size. ", "method": "Plane-wave PAW DFT in our DFT code. rev-vdW-DF2 made the structures and vibrations, from starts that learned potentials proposed, and r²SCAN+rVV10, optB88-vdW and RPBE are single points on those structures. optB88-vdW is close kin to rev-vdW-DF2, so their agreement shows little. RPBE has no dispersion, so it binds large fragments too weakly, to the slab and to each other. A star marks what is adsorbed. Energies are electronic, with no zero-point energy unless they say so. PET-MAD ran with D3 dispersion. The slab is Mo100, with its lowest 50 atoms held, in a cell of 1.75 nm² by 25 Å, with a dipole correction. Its k-mesh is 2×2 shifted for structures and 3×3 for energies, which are extrapolated from a Gaussian smearing of 0.2 eV. Each energy had a search for lower electronic states. rev-vdW-DF2's also tested for a magnet, and the other methods have spin only where it found one. In a bond or a structure the slab's atoms are marked (s) and the layer's (l), and z is from the slab's highest atom under the layer alone. Atoms count as bonded within 1.22 times the sum of their covalent radii plus 0.1 Å, and hollows of different stacking aren't told apart. Wavenumbers are with the slab held still, so by the reduced mass the stretch of a bond to one of its atoms is too low, by up to about half where that atom is much the lighter. The layer is held still too, so the stretch of a heavy atom's bond to one of its light atoms can be several times too low. The layer's copies are spectators, and whatever the equation names is added to them. Every structure has that same count, which stay whole on the slab but are arranged anew, and its energy is taken against the layer alone, as its own search arranged it, which needn't be the lowest way. What is added can squeeze the spectators into the rest of a small cell, which can cost more than on a wide face at this coverage. Only a metal atom that is added, bare or in a complex, may bond to spectators, and not if one of its ligands is their like. Any other bond to one counts as another species, and so as another step. Whether such a layer would form, or last at a process's temperature, isn't tested here. Each reactant and product is at its lowest found, in a cell of its own with the whole layer.", "the_layer_alone_in_rev-vdW-DF2": {"copies_by_their_bonds": {"C to 1 Mo; C to 2 Mo (×4)": 4}}, "search": "The learned potential PET-MAD began 18 scans and 40 guesses with the bonds half made, tried tops in 64 further arrangements of the spectators, and refined the lowest. DFT tried 3 of its lowest paths, and a lower one may exist. Moves between sites, of the spectators too, are taken to be faster than the step.", "known_errors": ["Against 15 barriers of small molecules on Ru, Rh, Ir and NiAl, derived from measurements (three are those of functionals that match molecular beams, one of them RPBE), the mean absolute error was 0.41 eV (46% of the mean size) in rev-vdW-DF2, 0.50 (55%) in r²SCAN+rVV10, 0.35 (39%) in optB88-vdW and 0.16 (18%) in RPBE. On average rev-vdW-DF2 put the 7 from the gas 0.56 eV (77%) too low, the 5 splittings on the surface 0.29 eV (31%) too low and the 3 recombinations 0.28 eV (22%) too high. In rev-vdW-DF2, 29 differences between them of over 0.2 eV (0.87 on average) were 58% off, and 86% had the right sign. So rev-vdW-DF2 missed our pass mark (0.2 eV and 25%, with differences under 50% off and 85% right in sign). RPBE met it. Trends between faces are barely tested. No measured case had a halogen, a precursor or a large ligand, or was on Mo or a silicide.", "That check is of clean faces. Among spectators only two values were checked, water's binding among O on Ru and CO's barrier to burning among O on Rh (with 0.44 of a layer, against the measured 0.5), and the mean absolute error was 0.18 eV (20% of the mean size) in rev-vdW-DF2, 0.33 (37%) in r²SCAN+rVV10, 0.18 (21%) in optB88-vdW and 0.27 (30%) in RPBE. These are too few for a pass.", "A lower arrangement may exist. A fragment that is no step's reactant has seldom had such a start.", "Of 161 random states and tops on covered faces, a search twice as long from another seed found one lower by over 0.1 eV for 29 (18%), by 1.12 eV at most, and only a higher one for 25. It found one for 1 of the 2 that had none.", "In 14 random cases with no spin in the narrower cells, VASP's r²SCAN+rVV10 gave the saddles' heights over their two ends within 0.008 eV of this program's on average (1.0% of their mean size), and 0.04 eV at worst."], "outcome": "The top is a saddle that was converged on DFT's forces, with a negative curvature along its mode. DFT relaxations from its two sides gave the structures before and after it. Those could stop at 0.05 eV/Å, so either may be a shelf and no true minimum. The saddle's mode hardly changes the reacting C–H distance, so it's mainly another motion, such as a turn, a slide or an approach to the slab.", "top_above_the_reactants_eV": {"covered": {"rev-vdW-DF2": 0.14, "r²SCAN+rVV10": 0.17, "optB88-vdW": 0.1, "RPBE": 0.28, "range": "0.18 eV, 104% of their mean size (0.07 eV without RPBE)"}}, "top_above_the_free_molecule_eV": {"covered": {"rev-vdW-DF2": -1.18, "r²SCAN+rVV10": -1.25, "optB88-vdW": -1.25, "RPBE": 0.07, "range": "1.32 eV, 141% of their mean size (0.07 eV without RPBE)", "signs": "differ, but only by RPBE's"}}, "top_above_the_products_eV": {"covered": {"rev-vdW-DF2": 0.05, "r²SCAN+rVV10": 0.19, "optB88-vdW": -0.02, "RPBE": 0.02, "range": "0.21 eV, of values near zero (0.21 eV without RPBE)"}}, "reaction_energy_eV": {"covered": {"rev-vdW-DF2": 0.09, "r²SCAN+rVV10": -0.01, "optB88-vdW": 0.13, "RPBE": 0.27, "range": "0.28 eV, 224% of their mean size (0.14 eV without RPBE)", "signs": "too near zero to tell"}}, "rates": {"about": "By transition-state theory, at kT/h over the highest in free energy of the top and the two sides, with no tunnelling, diffusion or count of equivalent paths. Where two fragments meet, a constant is per site, and is to be multiplied by both coverages. The adsorbate's atoms vibrate harmonically on a rigid slab, with imaginary modes and those under 50 cm⁻¹ raised to that, which understates the entropy of what is loosely bound. They leave out the layer's own vibrations and the entropy of its arrangements.", "°C": [200, 300, 400], "forward": {"rev-vdW-DF2_zero_point_change_to_the_top_eV": -0.08, "rev-vdW-DF2_prefactor_over_the_top_at_300_°C_per_s": "3.3e+12", "log10_rate_constant_per_s": {"rev-vdW-DF2": [11.9, 12.0, 12.1], "r²SCAN+rVV10": [11.5, 11.7, 11.9], "optB88-vdW": [12.1, 12.1, 12.1], "RPBE": [10.4, 10.8, 11.0], "range": [1.7, 1.3, 1.1], "range_without_RPBE": [0.6, 0.4, 0.2]}}, "backward": {"rev-vdW-DF2_zero_point_change_to_the_top_eV": 0.08, "rev-vdW-DF2_prefactor_over_the_top_at_300_°C_per_s": "6.7e+13", "log10_rate_constant_per_s": {"rev-vdW-DF2": [12.4, 12.8, 13.0], "r²SCAN+rVV10": [10.9, 11.5, 11.9], "optB88-vdW": [13.0, 13.1, 13.1], "RPBE": [12.8, 13.0, 13.1], "range": [2.1, 1.6, 1.2], "range_without_RPBE": [2.1, 1.6, 1.2]}}, "from_the_gas": {"about": "Of an ideal gas that is trapped at every collision, and then either leaves or takes this step, on 15 sites a nm². It assumes a free way to where the path begins, which may be a ready hole in the layer, so the real chance may be orders of magnitude lower.", "collisions_per_site_and_s_at_10_Pa": [6500.0, 5900.0, 5400.0], "log10_chance_per_collision_if_the_way_in_is_free": {"rev-vdW-DF2": [0.0, 0.0, 0.0], "r²SCAN+rVV10": [0.0, 0.0, 0.0], "optB88-vdW": [0.0, 0.0, 0.0], "RPBE": [-3.8, -3.6, -3.6], "range": [3.8, 3.6, 3.6], "range_without_RPBE": [0.0, 0.0, 0.0]}}}, "in_rev-vdW-DF2": {"apart": {"CH3CH2I*": "I to 3 Mo", "CH2CH2I*": "C to 3 Mo; H to 1 Mo (×2)", "H*": "H to 3 Mo"}, "along_the_path": {"before": {"eV_against_the_top_on_the_structures_mesh": -0.05, "parting_C1–H2_Å": 1.11, "bonded": "I to 3 Mo"}, "top": {"eV_against_the_top_on_the_structures_mesh": 0.0, "parting_C1–H2_Å": 1.16, "bonded": "I to 3 Mo"}, "after": {"eV_against_the_top_on_the_structures_mesh": -1.22, "parting_C1–H2_Å": 3.13, "bonded": "H to 3 Mo; I to 3 Mo"}}, "at_the_top": {"bonds_to_the_slab_Å": {"I8–Mo(s)": [2.83, 2.86, 3.12]}, "own_bonds_Å": {"C1–H2": 1.16, "C1–H3": 1.1, "C1–H4": 1.1, "C1–C5": 1.47, "C5–H6": 1.09, "C5–H7": 1.09}, "bader_charge_e": -0.42, "bader_charges_e": {"C1": -0.01, "H2": -0.04, "H3": 0.0, "H4": 0.01, "C5": -0.12, "H6": 0.02, "H7": 0.01, "I8": -0.29}, "work_function_eV": {"the_layer_alone": 3.47, "with_it": 3.55}, "wavenumbers_cm-1": "57i 43 62 74 89 112 130 203 246 546 729 830 981 1057 1151 1270 1342 1401 1428 2168 2940 3001 3038 3129", "to_the_nearest_spectators_Å": ["H4–H(l) 2.39", "H3–H(l) 2.78", "I8–H(l) 3.10"], "structure_Å": "C1 0.00 0.00 3.22; H2 -0.21 -0.06 2.08; H3 0.25 -1.03 3.53; H4 0.91 0.62 3.28; C5 -1.15 0.56 3.95; H6 -1.63 -0.03 4.73; H7 -1.20 1.64 4.09; I8 -3.28 0.44 2.30; Mo(s) -4.93 -0.60 -0.14; Mo(s) -3.11 1.96 -0.12; Mo(s) -2.18 -0.65 -0.07; H(l) 1.32 2.85 2.53; H(l) 2.77 -1.42 2.42; H(l) -1.65 -2.18 2.58"}}, "notes": ["Some of the clean face's values are from a cell of another width.", "The clean face's top is no saddle.", "Past the top further bonds part, to give C2H4* + H* + I*, so the path doesn't end at the equation's products."], "doubts": ["The barrier to getting through the layer from the gas has no estimate here, and may be what limits this step.", "Some of these results are doubtful; see the notes after them."], "notes_on_the_results": {"doubts": ["In rev-vdW-DF2 2 of 4 starts of CH2CH2I* didn't stay as they were. The lowest of those became C2H4* + I*, 1.81 eV below the given state, which may be short-lived."]}, "run_times": ["a search for a fragment's layers with the learned potential PET-MAD (190 atoms): 2,971 s on 16 vCPUs (AMD EPYC).", "anneals by molecular dynamics, and relaxations with a learned potential, and not DFT (140 atoms): 164 s on one shared H100.", "relaxations with a learned potential, and not DFT (140 atoms): 1 s on one shared H100.", "rev-vdW-DF2 relaxation of a slab in our DFT code, 4 runs (140 atoms): 162 to 389 s each on 16 vCPUs (AMD EPYC).", "rev-vdW-DF2 single point on a slab in our DFT code, with a search for lower electronic states, 3 runs (140 to 148 atoms): 88 to 1,070 s each on 16 vCPUs (AMD EPYC, Intel Xeon).", "a search for a fragment's poses with the learned potential PET-MAD (108 atoms): 541 s on 16 vCPUs (AMD EPYC).", "a search for a step's saddles with the learned potential PET-MAD, 2 runs (108 to 148 atoms): 1,198 to 1,469 s each on 16 vCPUs (AMD EPYC, Intel Xeon).", "a search for a fragment's poses among spectators with the learned potential PET-MAD (148 atoms): 387 s on 16 vCPUs (AMD EPYC).", "rev-vdW-DF2 search for a saddle and its ends in our DFT code, with the learned potential PET-MAD choosing the steps (148 atoms): 5,646 s on 16 vCPUs (Intel Xeon).", "r²SCAN+rVV10 single point on a slab in our DFT code, with a search for lower electronic states, 2 runs (140 to 148 atoms): 330 to 346 s each on 16 vCPUs (AMD EPYC).", "optB88-vdW single point on a slab in our DFT code, with a search for lower electronic states, 2 runs (140 to 148 atoms): 108 to 172 s each on 16 vCPUs (AMD EPYC, Intel Xeon).", "RPBE single point on a slab in our DFT code, with a search for lower electronic states, 2 runs (140 to 148 atoms): 78 to 101 s each on 16 vCPUs (AMD EPYC).", "rev-vdW-DF2 force constants of an adsorbate by finite differences in our DFT code, 2 runs (148 atoms): 1,348 to 1,920 s each on 16 vCPUs (Intel Xeon)."]}